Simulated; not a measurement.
{"formula": "MgVP4O12", "space_group": "C2/c", "property": "band gap", "method": {"name": "HSE06, without phonons or spin–orbit coupling", "program": "dft", "known_error": "In our tests on seven magnetic oxides of Ti or V, HSE06's gap was 0.9 to 2.2 eV wider than the measured one."}, "notes": ["Excitations within a partly filled d shell can absorb light far below this gap.", "The remaining notes are on the crystal's structure and ground state.", "r²SCAN+U can choose the wrong magnetic order, or give one to a crystal that really has none."], "caution": "The crystal's structure or ground state is in some doubt; see the notes after the results.", "structure": {"cell": {"a": 11.82, "b": 8.289, "c": 10.165, "beta": 119.17}, "sites": [["Mg", "4e", 0, 0.5489, 0.25], ["V", "4c", 0.25, 0.25, 0], ["P", "8f", 0.01, 0.2397, 0.479], ["P", "8f", 0.1967, 0.0105, 0.6933], ["O", "8f", 0.0279, 0.379, 0.4021], ["O", "8f", 0.0443, 0.2641, 0.9152], ["O", "8f", 0.0757, 0.1067, 0.1439], ["O", "8f", 0.1454, 0.1483, 0.5671], ["O", "8f", 0.1995, 0.423, 0.8236], ["O", "8f", 0.2309, 0.0759, 0.8424]], "relaxed_in": "r²SCAN+U (U = 1 eV on V)", "starting_structure": "a calculated one from the Materials Project"}, "values": {"band_gap_eV": 3.89, "gap_type": "direct", "valence_top_at": "Γ", "conduction_bottom_at": "Γ", "least_direct_gap_eV": 3.89, "sizes_of_the_largest_moments_within_atomic_spheres_μB": {"V": 2.25}}, "ground_state": {"method": "r²SCAN+U", "program": "dft", "energy_above_hull_meV_per_atom": 8, "band_gap_eV": 2.92, "magnetic_order": "ferromagnetic", "kind_of_order_is_decided_in_this_method": false}, "notes_on_the_results": {"notes": ["Both edges belong to the majority spin.", "The remaining notes are on the crystal's structure and ground state.", "The magnetic order is undecided, since the lowest states are too close to rank with confidence."]}, "run_times": {"this_property": ["HSE06 single point with band energies (36 atoms, 18 k-points, bands at 5 k-points, spin-polarised): 86 s on 16 vCPUs (AMD EPYC)."]}}